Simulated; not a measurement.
{"formula": "AgPO3", "space_group": "P2_1/c", "property": "point defect", "of": {"defect": "Eu on Ag's site"}, "method": {"name": "r²SCAN supercell at one k-point, searched from several starting structures in PBEsol, relaxed in VASP, given its energies by single points in our DFT code, corrected for its size, and set against HSE06's band edges", "program": "VASP 6.6.1 for the supercells' structures, with our DFT code for their energies, our DFT code for the band edges and the permittivity, and pydefect 0.10.1 for the correction", "known_error": "Levels of a 4f shell weren't checked against measurement, but in r²SCAN Eu's lay 1.1 and 2.9 eV nearer the valence band, in two crystals, than an empirical model of spectra puts them; formation energies were 0.5 eV off for Schottky and Frenkel pairs, nearly all in halides, and a like calculation of neutral oxygen vacancies was 0.8 eV off. All those tests but the oxygen vacancies' had VASP's energies for the supercells, and not our DFT code's. The cells weren't relaxed again in our DFT code, which would usually change the energies only slightly. A capture's relaxation and emission peak are more sensitive to that."}, "notes": ["Charges from +2 to 0 were calculated, in a supercell of 80 atoms whose images lie 10.4 Å apart. There, at one mean-value k-point, away from Γ, VASP relaxed eleven defect structures with PBEsol, and then, with r²SCAN, the best at each charge that the defect held. A relaxation stops, often at its first step in the second functional, once it is predicted to gain under 4 meV more in the first or 8 meV in the second, and that gain is counted. One that runs out of steps may have up to 50 meV left. The size correction (after Kumagai and Oba) uses a static permittivity of 7.1 to 10.5 by axis.", "The remaining notes are on the crystal's structure and ground state.", "A crystal with this formula and space group has been made, but this one began from another, predicted structure, and needn't have the same arrangement of atoms.", "r²SCAN puts Cu's and Ag's filled d levels too high, so such a compound's gap is typically 0.8 to 1.5 eV too narrow, and can close."], "caution": "The crystal's structure or ground state is in some doubt; see the notes after the results.", "structure": {"cell": {"a": 5.825, "b": 4.278, "c": 11.272, "beta": 109.72}, "sites": [["Ag", "4e", 0.1685, 0.139, 0.4222], ["P", "4e", 0.3563, 0.6277, 0.6709], ["O", "4e", 0.1174, 0.4928, 0.6679], ["O", "4e", 0.4335, 0.6309, 0.2868], ["O", "4e", 0.3842, 0.7256, 0.0565]], "relaxed_in": "r²SCAN", "starting_structure": "a calculated one from the Alexandria database"}, "values": {"host_band_gap_eV": 3.82, "stable_charges": [2, 1, 0], "further_charges_may_be_stable": true, "transition_levels": [{"charges": "+2/+1", "above_valence_band_eV": 1.22, "below_conduction_band_eV": 2.6}, {"charges": "+1/0", "above_valence_band_eV": 3.69, "below_conduction_band_eV": 0.13}], "formation_energy_with_fermi_level_at_valence_band_top_eV": {"+2": -0.48, "+1": 0.75, "0": 4.43}, "formation_energy_with_fermi_level_in_mid_gap_eV": 2.66, "growth_for_these_energies": {"favours_the_defect": "most", "chemical_potentials_from_elements_at_0_K_eV": {"Eu": -8.52, "Ag": 0.0}, "in_equilibrium_with": ["elemental Ag", "solid EuAgP₄O₁₂"]}, "unpaired_electrons": {"+2": 6, "+1": 7, "0": 8}, "capture_of_a_carrier": {"charge_before": 2, "captures": "electron", "zero_phonon_line_eV": 2.6, "relaxation_energy_eV": null, "mean_phonon_energy_meV": null, "huang_rhys_factor": null, "classical_barrier_to_nonradiative_capture_eV": null, "emission_peak_if_radiative_eV": null, "emission_width_at_300_K_eV": null}}, "ground_state": {"method": "r²SCAN", "program": "our DFT code", "energy_above_hull_meV_per_atom": 14, "magnetic_order": "none"}, "notes_on_the_results": {"notes": ["Aligned by the mean electrostatic potential, HSE06's valence-band top lies 0.89 eV below r²SCAN's, and its conduction-band bottom 0.42 eV above r²SCAN's, whose gap is 2.51 eV with the supercell's settings. Unless it is said below, a deep level stays put while those edges move, so its depth changes by that edge's shift.", "The formation energies and levels are from single points in our DFT code with r²SCAN, at the same k-point, on the structures that VASP relaxed: the perfect cell's and the defect's at charges of +2, +1 and 0. The elements' energies are our DFT code's too, as the chemical potentials are. The structures, the spins, the orbitals that decide which states count and the relaxation that follows a capture are VASP's. So are r²SCAN's own gap and band edges above.", "At a charge of +2, with six unpaired electrons and 93% of the atoms' spin on one Eu, it has 5 O at 2.30 to 2.55 Å, where Ag had 3 O at 2.24 to 2.56 Å, and lies 0.4 Å off the site. At a charge of +1, with seven unpaired electrons and 99% of the atoms' spin on one Eu, it has 5 O at 2.35 to 2.59 Å, where Ag had 3 O at 2.24 to 2.56 Å, and lies 0.6 Å off the site. At a charge of 0, with eight unpaired electrons and 92% of the atoms' spin on one Eu, it has 5 O at 2.37 to 2.57 Å, where Ag had 3 O at 2.24 to 2.56 Å, and lies 0.6 Å off the site.", "At a charge of +2 the defect can capture an electron from the conduction-band bottom, which frees 2.60 eV. The energy that the atoms then give to phonons is uncertain, since before they move the captured carrier may lie partly in a band, so it isn't given, and nor is what follows from it. Any error in HSE06's gap passes into these energies. Transitions within Eu's own d or f shells weren't calculated.", "At a charge of +2 at least one starting structure didn't settle, or rearranged the whole cell, and is left out. Where Eu has a partly filled d or f shell, its levels are less sure, since r²SCAN misplaces such a shell. Spin–orbit coupling is left out, though it is strong in the f shell of Eu. No run was made at a negative charge, since the search stops where PBEsol shows no level of the defect's own for more electrons, so such a state isn't ruled out.", "O₂ is taken as no richer than at 1000 K and 1 bar, and all else is at 0 K. With the Fermi level less than 0.24 eV above the valence-band top its energy is below zero, so it would form until it had pushed the Fermi level back.", "The level (+1/0) lies inside r²SCAN's own conduction band, and would leave the gap if it moved with that edge to HSE06's. Each charge's spin was set by Hund's rule. Only the nearest neighbours are listed, so longer bonds may be left out. HSE06 often makes so wide a gap too narrow, by a few tenths of an eV or, in the widest, by over 2 eV, so levels may lie further from one edge or both than is given, and one just inside the true gap may be missed. The edges' error also passes into the formation energies of charged states, and of those with a shallow or localised carrier.", "The remaining notes are on the crystal's structure and ground state.", "The crystal's relaxation moved far from the starting structure.", "The crystal lies 14 meV per atom above another structure of this formula, a measured one (COD 2229539) in space group P2_1/c too but with its atoms arranged differently."]}, "run_times": {"this_property": ["Our DFT code, r²SCAN single point (20 atoms, 36 k-points): 13 s on 4 vCPUs (Intel Xeon).", "Our DFT code, r²SCAN single point (20 atoms, 150 k-points): 10 s on 16 vCPUs (Intel Xeon).", "Our DFT code, HSE06 single point (20 atoms, 40 k-points): 70 s on 16 vCPUs (Intel Xeon).", "Our DFT code, r²SCAN single point with band energies (20 atoms, 80 k-points, bands at 4 k-points): 25 s on 4 vCPUs (Intel Xeon).", "Our DFT code, r²SCAN DFPT Γ-point phonons, permittivity and Born charges with their ground state (20 atoms, 60 k-points, further k-points of its own for the field's response): 87 s on 16 vCPUs (Intel Xeon).", "pydefect, finite-size charge corrections, 9 runs: 1 to 3 s each on 4 vCPUs (AMD EPYC), summing to 16 s.", "Our DFT code, r²SCAN single point, 4 runs (80 atoms, 1 k-point): from 30 s to 73 s (spin-polarised, charged cell) on 4 vCPUs (Intel Xeon), summing to 4.0 min.", "Its runs, timed or not, include those on the perfect crystal, and any on an element, but not those behind its hull of competing phases."]}}